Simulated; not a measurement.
{"material": "TiRh₃ on Ge(111)", "family": "metallic compounds on silicon and germanium", "design": {"semiconductor": "Ge", "face": "(111)", "contact": "TiRh3"}, "name": "TiRh₃ on Ge(111)", "semiconductor": "Ge", "semiconductor_face": "(111)", "contact": "TiRh3", "contact_structure": "relaxed from COD 1537861", "contact_space_group": "Pm-3m", "spin": "none, so any magnetic order is left out", "terminating_element": null, "segregated_element": null, "method": "Periodic cells of alternating semiconductor and contact, each with two interfaces and its own orientation of the contact, which takes the strain. The learned potential PET-MAD chose each cell's endings and arrangement. Our DFT code then relaxed all but the semiconductor's middle in r²SCAN (PAW, 480 eV). A barrier joins r²SCAN's Fermi level to the bulk's HSE06 band edges through the electrostatic potential in that middle, with spin–orbit coupling in the valence edge. It and the interface energy are means of the cell's two interfaces. The interface energy is against the bulk semiconductor and the strained contact, whose strain energy is the learned potential's, at the chemical potentials given, which are in the middle of any range that is left free, and against the pure element for any added atoms. That with no reservoir has each cell at the potentials that favour it least, of those that the two crystals allow. A relaxation has settled once its forces are under 0.12 eV/Å and the next step promises under 0.03 eV, or once they are under 0.35 eV/Å and two steps have gained under 0.03 eV.", "check_against_measurements": {"summary": "This method failed its comparison with measurements on such contacts. Against published barriers of 12 compound contacts on Si and Ge, half of them sputtered nitrides and most with one reading, it was 0.30 eV off (root mean square). The difference between two contacts was 0.36 eV off, which is worse than the 0.26 eV of predicting none, and had the right sign in only 7 of 18 pairs that differ by 0.2 eV or more. Three of the nitrides, including the worst miss, had an amorphous layer at the interface, which the calculation lacks, but it fails without them too. SiGe and interface energies are unchecked. So these values are this method's, and aren't known to be a real contact's.", "properties": {}}, "known_limit": "In the comparison with measurements, six of the seven contacts on Ge whose electron barriers were calculated under 0.35 eV measure 0.49 to 0.60 eV. So a low calculated electron barrier on Ge, or a high one for holes, is probably not a real contact's.", "notes": ["every interface is clean and at 0 K; the search lets the outer 3 to 4 Å of each crystal mix, which for a reactive metal can take up most or all of the contact, as that may be only 11 Å thick", "the search is short and can miss the lowest arrangement, and the barriers have no image lowering or band bending", "the k-mesh is shifted to leave out the zone's centre, so states at a band's very edge aren't sampled; a negative barrier means that the Fermi level lies in the band, and its size is rough", "VASP supplied the band edges' small steps from the k-mesh to the true extrema, and the spin–orbit shift"], "caution": "Some of these results are doubtful; see the notes after them.", "electron_barrier_eV": 0.63, "hole_barrier_eV": 0.02, "hse06_band_gap_eV": 0.65, "interface_energy_J_per_m2": 0.18, "interface_energy_with_no_reservoir_J_per_m2": 0.26, "values_are": "means over the cells", "cells_without_a_result": 0, "barrier_standard_error_eV": 0.1, "barrier_standard_error_is": "from the 0.14 eV by which such a contact's cells usually scatter", "chemical_potentials_against_the_elements_eV": {"Ge": 0.0, "Ti": -1.35, "Rh": -0.45}, "cells": [{"contact_face": "(111)", "contact_strains_percent": [-1.7, -1.7], "area_angstrom2": 97.6, "formula": "Ge112Rh69Ti22", "electron_barrier_eV": 0.67, "hole_barrier_eV": -0.02, "interface_energy_J_per_m2": 0.13, "k_mesh": [4, 4, 1], "largest_force_eV_per_angstrom": 0.11, "relaxation_settled": true, "thickest_mixed_layer_angstrom": 2.5, "contact_atoms": 91, "contact_atoms_over_3.6_angstrom_from_the_semiconductors": 39, "structure_from_the_learned_potential": {"lattice_angstrom": [[-2.007, 10.427, 0.0], [-8.027, -6.951, 0.0], [1.282, -4.013, 37.917]], "species": ["Ti", "Ti", "Ti", "Ti", "Rh", "Rh", "Rh", "Rh", "Rh", "Rh", "Rh", "Rh", "Rh", "Rh", "Rh", "Rh", "Ge", "Ge", "Ge", "Ti", "Ti", "Ge", "Ti", "Rh", "Rh", "Rh", "Rh", "Rh", "Rh", "Rh", "Rh", "Rh", "Ge", "Ge", "Ge", "Ge", "Ge", "Ge", "Ge", "Rh", "Ge", "Ge", "Ge", "Ge", "Ge", "Ge", "Ge", "Ge", "Ge", "Ge", "Ge", "Ge", "Ge", "Ge", "Ge", "Ge", "Ge", "Ge", "Ge", "Ge", "Ge", "Ge", "Ge", "Ge", "Ge", "Ge", "Ge", "Ge", "Ge", "Ge", "Ge", "Ge", "Ge", "Ge", "Ge", "Ge", "Ge", "Ge", "Ge", "Ge", "Ge", "Ge", "Ge", "Ge", "Ge", "Ge", "Ge", "Ge", "Ge", "Ge", "Ge", "Ge", "Ge", "Ge", "Ge", "Ge", "Ge", "Ge", "Ge", "Ge", "Ge", "Ge", "Ge", "Ge", "Ge", "Ge", "Ge", "Ge", "Ge", "Ge", "Ge", "Ge", "Ge", "Ge", "Ge", "Ge", "Ge", "Ge", "Ge", "Ge", "Ge", "Ge", "Ge", "Ge", "Ge", "Ge", "Ge", "Ge", "Ge", "Ge", "Ge", "Ge", "Ge", "Ge", "Rh", "Ge", "Ge", "Ge", "Rh", "Rh", "Rh", "Rh", "Rh", "Rh", "Rh", "Rh", "Ge", "Rh", "Ti", "Rh", "Ti", "Ge", "Ge", "Ti", "Ge", "Rh", "Rh", "Rh", "Rh", "Rh", "Rh", "Rh", "Rh", "Ti", "Rh", "Rh", "Ti", "Rh", "Rh", "Ti", "Ti", "Ti", "Ti", "Ti", "Ti", "Rh", "Rh", "Rh", "Rh", "Rh", "Rh", "Rh", "Rh", "Rh", "Rh", "Rh", "Rh", "Ti", "Ti", "Ti", "Ti", "Rh", "Rh", "Rh", "Rh", "Rh", "Rh", "Rh", "Rh", "Rh", "Rh", "Rh", "Rh"], "cartesian_positions_angstrom": [[-7.602, 0.96, -15.624], [-2.599, -0.652, -15.617], [-6.548, -4.261, -15.607], [-3.469, 4.516, -15.587], [-4.055, 7.122, -15.596], [-5.981, 5.334, -15.567], [-4.541, -2.498, -15.516], [-7.086, -1.614, -15.494], [-8.019, 3.624, -15.49], [-2.035, 8.875, -15.484], [-0.53, 1.053, -15.478], [-1.059, 3.627, -15.47], [-5.072, 0.111, -15.448], [-1.564, 6.281, -15.433], [-5.513, 2.723, -15.403], [-3.033, 1.872, -15.394], [-3.636, 8.441, -13.543], [-5.95, -2.728, -13.466], [-7.062, 2.472, -13.419], [-9.551, 3.464, -13.463], [-8.706, -1.78, -13.439], [-4.99, 4.403, -13.357], [-4.487, 1.44, -13.36], [-6.624, -0.124, -13.225], [-7.397, 5.202, -13.218], [-8.0, -4.381, -13.188], [-3.172, 6.056, -13.155], [-4.06, -1.084, -13.112], [-2.613, 3.304, -13.085], [-1.895, 0.599, -13.067], [-9.122, 0.947, -12.928], [-6.265, 3.41, -11.206], [-5.742, -1.131, -11.172], [-2.774, 9.603, -11.145], [-0.968, 3.654, -11.132], [-8.696, 4.512, -11.149], [-7.376, 1.092, -11.086], [-6.175, 5.896, -11.106], [-1.634, 6.193, -11.117], [-6.405, -3.493, -11.057], [-3.403, 0.236, -11.045], [-3.842, 2.799, -11.002], [-3.98, 7.18, -10.949], [-2.065, 3.409, -8.782], [-8.048, 0.011, -8.762], [-6.084, 3.459, -8.739], [-2.035, 10.396, -8.713], [-6.103, -3.489, -8.645], [-3.991, -0.056, -8.614], [-4.004, 6.931, -8.481], [-6.026, 1.152, -7.808], [-8.091, -2.313, -7.801], [-4.059, 4.573, -7.807], [-1.995, 1.14, -7.796], [-8.052, 4.62, -7.775], [-4.063, -2.371, -7.775], [-1.972, 8.115, -7.77], [-8.027, -2.317, -5.325], [-2.007, 8.11, -5.325], [-6.02, 1.158, -5.325], [-8.027, 4.634, -5.325], [-2.007, 1.158, -5.325], [-4.013, 4.634, -5.325], [-4.013, -2.317, -5.325], [-6.02, -1.158, -4.506], [-8.027, 2.317, -4.506], [-4.013, 2.317, -4.506], [-6.02, 5.793, -4.506], [-8.027, -4.634, -4.506], [-2.007, 5.793, -4.506], [-2.007, -1.158, -4.506], [-6.02, -1.158, -2.048], [-8.027, 2.317, -2.048], [-4.013, 2.317, -2.048], [-6.02, 5.793, -2.048], [-8.027, -4.634, -2.048], [-2.007, 5.793, -2.048], [-2.007, -1.158, -2.048], [-4.013, 0.0, -1.229], [-6.02, 3.476, -1.229], [-2.007, 3.476, -1.229], [-4.013, 6.951, -1.229], [-6.02, -3.476, -1.229], [-8.027, 0.0, -1.229], [-2.007, 10.427, -1.229], [-4.013, 0.0, 1.229], [-6.02, 3.476, 1.229], [-2.007, 3.476, 1.229], [-4.013, 6.951, 1.229], [-6.02, -3.476, 1.229], [-8.027, 0.0, 1.229], [0.0, 0.0, 1.229], [-2.007, 1.158, 2.048], [-4.013, 4.634, 2.048], [-8.027, -2.317, 2.048], [-2.007, 8.11, 2.048], [-4.013, -2.317, 2.048], [-6.02, 1.158, 2.048], [-8.027, 4.634, 2.048], [-2.007, 1.158, 4.506], [-4.013, 4.634, 4.506], [-8.027, -2.317, 4.506], [-2.007, 8.11, 4.506], [-4.013, -2.317, 4.506], [-6.02, 1.158, 4.506], [-8.027, 4.634, 4.506], [-8.027, -4.634, 5.325], [-2.007, 5.793, 5.325], [-6.02, -1.158, 5.325], [-8.027, 2.317, 5.325], [-2.007, -1.158, 5.325], [-4.013, 2.317, 5.325], [-6.02, 5.793, 5.325], [-1.986, 5.856, 7.758], [-8.016, -4.748, 7.76], [-8.047, 2.298, 7.776], [-1.978, -1.214, 7.795], [-6.009, 5.774, 7.796], [-3.972, 2.314, 7.806], [-6.026, -1.125, 7.836], [-1.931, 3.529, 8.477], [-6.037, -3.492, 8.53], [-6.023, 3.439, 8.569], [-3.947, -0.008, 8.662], [-8.051, 0.048, 8.735], [-4.031, 6.885, 8.754], [-2.006, 10.305, 8.783], [-1.231, 3.816, 10.792], [-6.812, -3.419, 10.862], [-5.958, 3.76, 11.018], [-9.038, 0.539, 11.052], [-3.98, 5.485, 11.108], [-3.892, 8.136, 11.214], [-3.931, 0.168, 11.168], [-2.09, 9.807, 11.191], [-6.396, 1.051, 11.314], [-8.339, 4.576, 11.406], [-1.573, 1.392, 11.399], [-5.458, -1.683, 11.888], [-1.844, 5.498, 12.447], [-2.774, -1.044, 13.106], [-5.758, 2.568, 13.243], [-7.923, 0.726, 13.272], [-3.271, 1.607, 13.267], [-4.209, 6.633, 13.329], [-6.586, -4.118, 13.379], [-7.508, -1.677, 13.449], [-8.316, 3.384, 13.512], [-6.339, 4.987, 13.607], [-0.689, 0.789, 13.549], [-1.237, 3.198, 13.6], [-3.766, 4.084, 13.63], [-2.274, 8.593, 13.712], [-5.276, 0.011, 13.711], [-4.408, -2.753, 13.71], [-8.783, -2.125, 15.61], [-3.783, 8.313, 15.649], [-6.793, -0.394, 15.652], [-7.77, 4.838, 15.689], [-4.268, -1.247, 15.698], [-2.737, 3.089, 15.675], [-4.758, 1.384, 15.687], [-5.256, 3.965, 15.709], [-2.258, 0.499, 15.609], [-8.237, -4.715, 15.702], [-9.269, 0.474, 15.703], [-7.24, 2.227, 15.649], [-5.742, 6.537, 15.749], [-9.764, 3.105, 15.788], [-3.23, 5.75, 15.813], [-6.271, -2.995, 15.866], [-7.273, -5.896, 17.963], [-3.262, -2.402, 17.967], [-8.295, -0.675, 17.942], [-4.264, 2.798, 17.975], [-5.266, -4.147, 17.963], [-1.263, -0.676, 17.949], [-6.273, 1.06, 17.915], [-2.256, 4.536, 17.918], [-7.779, -3.264, 17.93], [-3.756, 0.204, 17.929], [-8.778, 1.912, 17.945], [-4.768, 5.404, 17.96], [-5.761, -1.532, 17.95], [-1.738, 1.926, 17.912], [-6.78, 3.668, 17.931], [-2.773, 7.153, 17.935], [-2.263, 8.608, 20.15], [-6.262, 5.09, 20.207], [-1.275, 3.392, 20.162], [-5.244, -0.073, 20.162], [-8.285, 3.375, 20.166], [-4.274, 6.866, 20.194], [-7.275, -1.823, 20.175], [-3.248, 1.648, 20.127], [-0.748, 0.78, 20.186], [-4.764, -2.702, 20.212], [-1.756, 5.998, 20.174], [-5.762, 2.505, 20.149], [-6.788, -4.441, 20.18], [-2.761, -0.969, 20.211], [-7.773, 0.764, 20.171], [-3.764, 4.253, 20.148]]}, "structure_relaxed_in_r2scan": {"lattice_angstrom": [[-2.007, 10.427, 0.0], [-8.027, -6.951, 0.0], [1.297, -4.015, 37.885]], "species": ["Ti", "Ti", "Ti", "Ti", "Rh", "Rh", "Rh", "Rh", "Rh", "Rh", "Rh", "Rh", "Rh", "Rh", "Rh", "Rh", "Ge", "Ge", "Ge", "Ti", "Ti", "Ge", "Ti", "Rh", "Rh", "Rh", "Rh", "Rh", "Rh", "Rh", "Rh", "Rh", "Ge", "Ge", "Ge", "Ge", "Ge", "Ge", "Ge", "Rh", "Ge", "Ge", "Ge", "Ge", "Ge", "Ge", "Ge", "Ge", "Ge", "Ge", "Ge", "Ge", "Ge", "Ge", "Ge", "Ge", "Ge", "Ge", "Ge", "Ge", "Ge", "Ge", "Ge", "Ge", "Ge", "Ge", "Ge", "Ge", "Ge", "Ge", "Ge", "Ge", "Ge", "Ge", "Ge", "Ge", "Ge", "Ge", "Ge", "Ge", "Ge", "Ge", "Ge", "Ge", "Ge", "Ge", "Ge", "Ge", "Ge", "Ge", "Ge", "Ge", "Ge", "Ge", "Ge", "Ge", "Ge", "Ge", "Ge", "Ge", "Ge", "Ge", "Ge", "Ge", "Ge", "Ge", "Ge", "Ge", "Ge", "Ge", "Ge", "Ge", "Ge", "Ge", "Ge", "Ge", "Ge", "Ge", "Ge", "Ge", "Ge", "Ge", "Ge", "Ge", "Ge", "Ge", "Ge", "Ge", "Ge", "Ge", "Ge", "Ge", "Ge", "Ge", "Rh", "Ge", "Ge", "Ge", "Rh", "Rh", "Rh", "Rh", "Rh", "Rh", "Rh", "Rh", "Ge", "Rh", "Ti", "Rh", "Ti", "Ge", "Ge", "Ti", "Ge", "Rh", "Rh", "Rh", "Rh", "Rh", "Rh", "Rh", "Rh", "Ti", "Rh", "Rh", "Ti", "Rh", "Rh", "Ti", "Ti", "Ti", "Ti", "Ti", "Ti", "Rh", "Rh", "Rh", "Rh", "Rh", "Rh", "Rh", "Rh", "Rh", "Rh", "Rh", "Rh", "Ti", "Ti", "Ti", "Ti", "Rh", "Rh", "Rh", "Rh", "Rh", "Rh", "Rh", "Rh", "Rh", "Rh", "Rh", "Rh"], "cartesian_positions_angstrom": [[-7.609, 0.96, -15.647], [-2.605, -0.639, -15.638], [-6.568, -4.253, -15.621], [-3.49, 4.52, -15.611], [-4.064, 7.133, -15.608], [-6.002, 5.359, -15.543], [-4.55, -2.486, -15.527], [-7.092, -1.606, -15.511], [-8.035, 3.637, -15.494], [-2.038, 8.872, -15.482], [-0.541, 1.063, -15.478], [-1.076, 3.633, -15.457], [-5.067, 0.118, -15.43], [-1.582, 6.281, -15.41], [-5.534, 2.728, -15.41], [-3.057, 1.88, -15.375], [-3.663, 8.451, -13.545], [-5.935, -2.732, -13.479], [-7.074, 2.486, -13.429], [-9.582, 3.434, -13.461], [-8.675, -1.808, -13.433], [-4.977, 4.378, -13.373], [-4.504, 1.477, -13.318], [-6.615, -0.144, -13.231], [-7.398, 5.152, -13.192], [-7.972, -4.395, -13.228], [-3.203, 6.082, -13.165], [-4.071, -1.076, -13.128], [-2.6, 3.328, -13.095], [-1.931, 0.634, -13.127], [-9.114, 0.896, -12.991], [-6.219, 3.351, -11.204], [-5.74, -1.203, -11.18], [-2.816, 9.716, -11.098], [-0.957, 3.622, -11.142], [-8.723, 4.448, -11.152], [-7.388, 1.043, -11.101], [-6.146, 5.836, -11.123], [-1.628, 6.168, -11.156], [-6.408, -3.56, -11.077], [-3.392, 0.206, -11.065], [-3.808, 2.777, -11.0], [-3.958, 7.185, -10.95], [-2.072, 3.429, -8.763], [-8.028, 0.008, -8.734], [-6.084, 3.473, -8.741], [-2.045, 10.402, -8.656], [-6.108, -3.52, -8.663], [-4.007, -0.039, -8.611], [-4.001, 6.959, -8.468], [-6.023, 1.176, -7.797], [-8.069, -2.316, -7.798], [-4.064, 4.588, -7.802], [-2.004, 1.152, -7.781], [-8.045, 4.616, -7.766], [-4.08, -2.368, -7.782], [-1.963, 8.116, -7.762], [-8.027, -2.317, -5.325], [-2.007, 8.11, -5.325], [-6.02, 1.158, -5.325], [-8.027, 4.634, -5.325], [-2.007, 1.158, -5.325], [-4.013, 4.634, -5.325], [-4.013, -2.317, -5.325], [-6.02, -1.158, -4.506], [-8.027, 2.317, -4.506], [-4.013, 2.317, -4.506], [-6.02, 5.793, -4.506], [-8.027, -4.634, -4.506], [-2.007, 5.793, -4.506], [-2.007, -1.158, -4.506], [-6.02, -1.158, -2.048], [-8.027, 2.317, -2.048], [-4.013, 2.317, -2.048], [-6.02, 5.793, -2.048], [-8.027, -4.634, -2.048], [-2.007, 5.793, -2.048], [-2.007, -1.158, -2.048], [-4.013, 0.0, -1.229], [-6.02, 3.476, -1.229], [-2.007, 3.476, -1.229], [-4.013, 6.951, -1.229], [-6.02, -3.476, -1.229], [-8.027, 0.0, -1.229], [-2.007, 10.427, -1.229], [-4.013, 0.0, 1.229], [-6.02, 3.476, 1.229], [-2.007, 3.476, 1.229], [-4.013, 6.951, 1.229], [-6.02, -3.476, 1.229], [-8.027, 0.0, 1.229], [0.0, 0.0, 1.229], [-2.007, 1.158, 2.048], [-4.013, 4.634, 2.048], [-8.027, -2.317, 2.048], [-2.007, 8.11, 2.048], [-4.013, -2.317, 2.048], [-6.02, 1.158, 2.048], [-8.027, 4.634, 2.048], [-2.007, 1.158, 4.506], [-4.013, 4.634, 4.506], [-8.027, -2.317, 4.506], [-2.007, 8.11, 4.506], [-4.013, -2.317, 4.506], [-6.02, 1.158, 4.506], [-8.027, 4.634, 4.506], [-8.027, -4.634, 5.325], [-2.007, 5.793, 5.325], [-6.02, -1.158, 5.325], [-8.027, 2.317, 5.325], [-2.007, -1.158, 5.325], [-4.013, 2.317, 5.325], [-6.02, 5.793, 5.325], [-1.999, 5.868, 7.755], [-8.026, -4.72, 7.772], [-8.069, 2.316, 7.782], [-1.977, -1.167, 7.788], [-6.012, 5.786, 7.813], [-3.986, 2.33, 7.813], [-6.038, -1.111, 7.837], [-1.951, 3.545, 8.493], [-6.027, -3.468, 8.538], [-6.035, 3.44, 8.578], [-3.964, 0.003, 8.649], [-8.06, 0.053, 8.721], [-4.026, 6.935, 8.722], [-2.011, 10.352, 8.784], [-1.259, 3.867, 10.814], [-6.853, -3.386, 10.858], [-5.94, 3.777, 11.028], [-9.011, 0.555, 11.053], [-3.94, 5.459, 11.119], [-3.834, 8.072, 11.22], [-3.863, 0.156, 11.172], [-2.118, 9.841, 11.184], [-6.364, 0.981, 11.329], [-8.357, 4.602, 11.425], [-1.603, 1.428, 11.396], [-5.458, -1.664, 11.85], [-1.805, 5.577, 12.51], [-2.776, -1.076, 13.102], [-5.74, 2.53, 13.228], [-7.88, 0.704, 13.292], [-3.265, 1.564, 13.307], [-4.216, 6.622, 13.323], [-6.605, -4.107, 13.338], [-7.502, -1.71, 13.482], [-8.314, 3.348, 13.5], [-6.306, 4.965, 13.573], [-0.682, 0.782, 13.539], [-1.231, 3.201, 13.552], [-3.753, 4.067, 13.621], [-2.258, 8.565, 13.713], [-5.27, -0.052, 13.711], [-4.426, -2.782, 13.684], [-8.807, -2.129, 15.594], [-3.78, 8.288, 15.647], [-6.79, -0.413, 15.65], [-7.77, 4.822, 15.654], [-4.244, -1.269, 15.682], [-2.752, 3.063, 15.661], [-4.762, 1.366, 15.677], [-5.262, 3.93, 15.684], [-2.24, 0.486, 15.63], [-8.251, -4.722, 15.685], [-9.255, 0.459, 15.703], [-7.246, 2.211, 15.681], [-5.737, 6.511, 15.707], [-9.757, 3.102, 15.788], [-3.243, 5.731, 15.827], [-6.279, -3.024, 15.868], [-7.272, -5.899, 17.947], [-3.259, -2.421, 17.95], [-8.29, -0.684, 17.942], [-4.261, 2.79, 17.945], [-5.261, -4.156, 17.932], [-1.258, -0.68, 17.938], [-6.26, 1.049, 17.91], [-2.258, 4.521, 17.902], [-7.782, -3.273, 17.902], [-3.761, 0.19, 17.918], [-8.782, 1.908, 17.937], [-4.771, 5.384, 17.935], [-5.756, -1.545, 17.923], [-1.743, 1.924, 17.906], [-6.784, 3.663, 17.92], [-2.774, 7.146, 17.918], [-2.262, 8.597, 20.134], [-6.26, 5.093, 20.187], [-1.273, 3.387, 20.134], [-5.236, -0.079, 20.156], [-8.281, 3.374, 20.136], [-4.271, 6.866, 20.173], [-7.268, -1.824, 20.144], [-3.251, 1.634, 20.099], [-0.737, 0.773, 20.163], [-4.76, -2.7, 20.186], [-1.747, 5.987, 20.152], [-5.762, 2.504, 20.12], [-6.786, -4.445, 20.149], [-2.762, -0.976, 20.179], [-7.772, 0.757, 20.145], [-3.756, 4.249, 20.106]]}}, {"contact_face": "(111)", "contact_strains_percent": [-1.7, -1.7], "area_angstrom2": 97.6, "formula": "Ge107Rh71Ti24", "electron_barrier_eV": 0.59, "hole_barrier_eV": 0.06, "interface_energy_J_per_m2": 0.24, "k_mesh": [4, 4, 1], "largest_force_eV_per_angstrom": 0.061, "relaxation_settled": true, "thickest_mixed_layer_angstrom": 2.5, "contact_atoms": 95, "contact_atoms_over_3.6_angstrom_from_the_semiconductors": 50, "structure_from_the_learned_potential": {"lattice_angstrom": [[-2.007, 10.427, 0.0], [-8.027, -6.951, 0.0], [-1.301, 3.77, 37.592]], "species": ["Ti", "Ti", "Rh", "Rh", "Ti", "Ti", "Rh", "Rh", "Rh", "Rh", "Rh", "Rh", "Rh", "Rh", "Rh", "Rh", "Ti", "Ti", "Ge", "Ti", "Ti", "Ge", "Rh", "Rh", "Rh", "Rh", "Rh", "Rh", "Rh", "Rh", "Rh", "Rh", "Ge", "Ge", "Ge", "Ge", "Ge", "Ge", "Ge", "Ge", "Ge", "Ge", "Rh", "Ge", "Ge", "Ge", "Ge", "Ge", "Ge", "Ge", "Ge", "Ge", "Ge", "Ge", "Ge", "Ge", "Ge", "Ge", "Ge", "Ge", "Ge", "Ge", "Ge", "Ge", "Ge", "Ge", "Ge", "Ge", "Ge", "Ge", "Ge", "Ge", "Ge", "Ge", "Ge", "Ge", "Ge", "Ge", "Ge", "Ge", "Ge", "Ge", "Ge", "Ge", "Ge", "Ge", "Ge", "Ge", "Ge", "Ge", "Ge", "Ge", "Ge", "Ge", "Ge", "Ge", "Ge", "Ge", "Ge", "Ge", "Ge", "Ge", "Ge", "Ge", "Ge", "Ge", "Ge", "Ge", "Ge", "Ge", "Ge", "Ge", "Ge", "Ge", "Ge", "Ge", "Ge", "Ge", "Ge", "Ge", "Ge", "Ge", "Ge", "Ge", "Ge", "Ge", "Ge", "Ge", "Ge", "Ge", "Ge", "Rh", "Ge", "Ge", "Rh", "Ge", "Ge", "Ge", "Rh", "Rh", "Rh", "Rh", "Rh", "Rh", "Rh", "Rh", "Rh", "Rh", "Ge", "Ti", "Ti", "Ti", "Ge", "Ti", "Rh", "Rh", "Rh", "Ti", "Rh", "Rh", "Rh", "Rh", "Rh", "Rh", "Rh", "Rh", "Rh", "Ti", "Ti", "Ti", "Ti", "Ti", "Ti", "Ti", "Rh", "Rh", "Rh", "Rh", "Rh", "Rh", "Rh", "Rh", "Rh", "Rh", "Rh", "Rh", "Ti", "Ti", "Ti", "Ti", "Rh", "Rh", "Rh", "Rh", "Rh", "Rh", "Rh", "Rh", "Rh", "Rh", "Rh", "Rh"], "cartesian_positions_angstrom": [[-5.361, 3.592, -15.558], [-0.368, 1.833, -15.542], [-5.904, 6.196, -15.5], [-1.96, 9.688, -15.489], [-1.393, 7.088, -15.384], [-4.419, -1.592, -15.41], [-7.454, 1.87, -15.468], [-6.922, -0.706, -15.455], [-4.947, 1.055, -15.481], [-2.886, 2.749, -15.478], [-7.943, 4.486, -15.47], [-6.411, -3.351, -15.453], [-3.937, 7.974, -15.426], [-2.429, 0.133, -15.43], [-0.887, 4.479, -15.427], [-3.372, 5.336, -15.412], [-8.578, 3.04, -13.498], [-3.491, 1.306, -13.447], [-6.509, 4.857, -13.397], [-7.363, -2.104, -13.419], [-4.323, 6.52, -13.427], [-1.41, 3.08, -13.329], [-5.395, -0.364, -13.252], [-2.421, 8.261, -13.195], [-4.846, -3.089, -13.238], [-6.063, 2.387, -13.175], [-7.859, 0.484, -13.073], [-0.963, 0.548, -13.115], [-3.846, 3.866, -13.053], [-6.933, -4.681, -12.992], [-2.93, -1.235, -12.93], [-1.813, 5.57, -12.931], [-1.3, -0.972, -11.142], [-7.336, -6.204, -11.119], [-4.734, 2.623, -11.105], [-9.134, 0.23, -11.071], [-6.613, -0.746, -11.104], [-3.748, -2.835, -11.129], [-7.501, 2.35, -11.107], [-6.305, -3.289, -11.04], [-4.135, 0.081, -11.034], [-2.842, 4.585, -10.919], [-3.479, 6.938, -10.921], [-5.966, 3.331, -8.838], [-8.017, -6.902, -8.734], [-2.079, 3.543, -8.728], [-7.994, -0.061, -8.722], [-6.06, -3.544, -8.571], [-3.973, -0.079, -8.567], [-3.974, 6.879, -8.55], [-1.991, 1.2, -7.853], [-7.959, 4.546, -7.811], [-1.972, 8.115, -7.784], [-8.083, -2.345, -7.796], [-6.0, 1.103, -7.789], [-4.002, -2.396, -7.778], [-4.073, 4.574, -7.739], [-8.027, -2.317, -5.325], [-2.007, 8.11, -5.325], [-6.02, 1.158, -5.325], [-8.027, 4.634, -5.325], [-2.007, 1.158, -5.325], [-4.013, 4.634, -5.325], [-4.013, -2.317, -5.325], [-6.02, -1.158, -4.506], [-8.027, 2.317, -4.506], [-4.013, 2.317, -4.506], [-6.02, 5.793, -4.506], [-8.027, -4.634, -4.506], [-2.007, 5.793, -4.506], [-2.007, -1.158, -4.506], [-6.02, -1.158, -2.048], [-8.027, 2.317, -2.048], [-4.013, 2.317, -2.048], [-6.02, 5.793, -2.048], [-8.027, -4.634, -2.048], [-2.007, 5.793, -2.048], [-2.007, -1.158, -2.048], [-4.013, 0.0, -1.229], [-6.02, 3.476, -1.229], [-2.007, 3.476, -1.229], [-4.013, 6.951, -1.229], [-6.02, -3.476, -1.229], [-8.027, 0.0, -1.229], [-2.007, 10.427, -1.229], [-4.013, 0.0, 1.229], [-6.02, 3.476, 1.229], [-2.007, 3.476, 1.229], [-4.013, 6.951, 1.229], [-6.02, -3.476, 1.229], [-8.027, 0.0, 1.229], [0.0, 0.0, 1.229], [-2.007, 1.158, 2.048], [-4.013, 4.634, 2.048], [-8.027, -2.317, 2.048], [-2.007, 8.11, 2.048], [-4.013, -2.317, 2.048], [-6.02, 1.158, 2.048], [-8.027, 4.634, 2.048], [-2.007, 1.158, 4.506], [-4.013, 4.634, 4.506], [-8.027, -2.317, 4.506], [-2.007, 8.11, 4.506], [-4.013, -2.317, 4.506], [-6.02, 1.158, 4.506], [-8.027, 4.634, 4.506], [-8.027, -4.634, 5.325], [-2.007, 5.793, 5.325], [-6.02, -1.158, 5.325], [-8.027, 2.317, 5.325], [-2.007, -1.158, 5.325], [-4.013, 2.317, 5.325], [-6.02, 5.793, 5.325], [-6.031, 5.798, 7.752], [-4.035, 2.36, 7.813], [-6.05, -1.159, 7.802], [-1.989, 5.82, 7.794], [-8.057, 2.293, 7.78], [-2.031, -1.168, 7.801], [-6.092, 3.508, 8.627], [-1.997, 3.544, 8.718], [-4.035, 6.924, 8.624], [-4.02, 0.02, 8.632], [-8.034, -4.603, 7.809], [-8.034, -0.003, 8.718], [-5.99, -3.5, 8.746], [-2.07, 10.45, 8.674], [-3.674, 3.841, 11.062], [-4.32, 6.274, 10.991], [-7.717, 5.83, 11.104], [-6.016, -1.885, 11.12], [-6.286, 3.759, 11.048], [-8.394, 2.356, 11.041], [-5.895, 1.304, 11.091], [-7.862, -0.155, 11.154], [-3.662, -0.094, 11.102], [-8.886, -3.202, 11.051], [-0.708, 0.33, 11.103], [-6.236, -3.271, 13.182], [-4.238, -1.547, 12.957], [-5.807, 6.119, 12.881], [-3.174, 5.489, 13.075], [-9.766, 2.67, 13.066], [-8.194, -4.937, 12.725], [-2.208, 0.183, 13.024], [-8.648, -2.208, 13.202], [-4.617, 1.153, 13.2], [-7.178, 1.925, 13.19], [-9.239, 0.232, 13.259], [-2.539, 2.768, 13.328], [-7.87, 4.465, 13.409], [-3.872, 7.991, 13.335], [-5.189, 3.697, 13.368], [-6.578, -0.654, 13.484], [-4.256, 6.496, 15.348], [-7.746, 0.424, 15.441], [-3.698, 3.905, 15.385], [-4.704, -3.055, 15.297], [-2.704, -1.286, 15.358], [-6.748, -4.777, 15.41], [-1.16, 3.072, 15.369], [-2.235, 8.228, 15.401], [-6.248, 4.759, 15.401], [-7.185, -2.176, 15.471], [-8.27, 3.012, 15.433], [-3.146, 1.308, 15.421], [-5.154, -0.414, 15.477], [-0.687, 0.453, 15.322], [-1.734, 5.606, 15.502], [-5.736, 2.112, 15.536], [-8.744, 1.596, 17.732], [-4.72, 5.064, 17.681], [-7.718, -3.622, 17.714], [-3.689, -0.127, 17.727], [-3.216, 9.42, 17.628], [-7.231, 5.944, 17.627], [-2.204, 4.192, 17.64], [-6.223, 0.721, 17.68], [-9.239, 4.198, 17.653], [-5.225, 7.678, 17.601], [-8.23, -1.011, 17.671], [-4.21, 2.465, 17.647], [-1.688, 1.598, 17.647], [-5.704, -1.879, 17.672], [-2.726, 6.8, 17.642], [-6.731, 3.329, 17.66], [-6.725, -0.727, 19.839], [-2.722, 2.743, 19.831], [-7.741, 4.5, 19.815], [-3.718, 7.975, 19.803], [-9.245, 0.146, 19.905], [-5.226, 3.62, 19.897], [-8.232, -5.072, 19.897], [-4.191, -1.592, 19.888], [-7.226, 1.881, 19.914], [-3.217, 5.344, 19.888], [-6.221, -3.326, 19.895], [-2.2, 0.154, 19.924], [-9.738, 2.755, 19.909], [-5.714, 6.227, 19.857], [-8.74, -2.471, 19.882], [-4.712, 1.019, 19.901]]}, "structure_relaxed_in_r2scan": {"lattice_angstrom": [[-2.007, 10.427, 0.0], [-8.027, -6.951, 0.0], [-1.292, 3.76, 37.582]], "species": ["Ti", "Ti", "Rh", "Rh", "Ti", "Ti", "Rh", "Rh", "Rh", "Rh", "Rh", "Rh", "Rh", "Rh", "Rh", "Rh", "Ti", "Ti", "Ge", "Ti", "Ti", "Ge", "Rh", "Rh", "Rh", "Rh", "Rh", "Rh", "Rh", "Rh", "Rh", "Rh", "Ge", "Ge", "Ge", "Ge", "Ge", "Ge", "Ge", "Ge", "Ge", "Ge", "Rh", "Ge", "Ge", "Ge", "Ge", "Ge", "Ge", "Ge", "Ge", "Ge", "Ge", "Ge", "Ge", "Ge", "Ge", "Ge", "Ge", "Ge", "Ge", "Ge", "Ge", "Ge", "Ge", "Ge", "Ge", "Ge", "Ge", "Ge", "Ge", "Ge", "Ge", "Ge", "Ge", "Ge", "Ge", "Ge", "Ge", "Ge", "Ge", "Ge", "Ge", "Ge", "Ge", "Ge", "Ge", "Ge", "Ge", "Ge", "Ge", "Ge", "Ge", "Ge", "Ge", "Ge", "Ge", "Ge", "Ge", "Ge", "Ge", "Ge", "Ge", "Ge", "Ge", "Ge", "Ge", "Ge", "Ge", "Ge", "Ge", "Ge", "Ge", "Ge", "Ge", "Ge", "Ge", "Ge", "Ge", "Ge", "Ge", "Ge", "Ge", "Ge", "Ge", "Ge", "Ge", "Ge", "Ge", "Ge", "Ge", "Rh", "Ge", "Ge", "Rh", "Ge", "Ge", "Ge", "Rh", "Rh", "Rh", "Rh", "Rh", "Rh", "Rh", "Rh", "Rh", "Rh", "Ge", "Ti", "Ti", "Ti", "Ge", "Ti", "Rh", "Rh", "Rh", "Ti", "Rh", "Rh", "Rh", "Rh", "Rh", "Rh", "Rh", "Rh", "Rh", "Ti", "Ti", "Ti", "Ti", "Ti", "Ti", "Ti", "Rh", "Rh", "Rh", "Rh", "Rh", "Rh", "Rh", "Rh", "Rh", "Rh", "Rh", "Rh", "Ti", "Ti", "Ti", "Ti", "Rh", "Rh", "Rh", "Rh", "Rh", "Rh", "Rh", "Rh", "Rh", "Rh", "Rh", "Rh"], "cartesian_positions_angstrom": [[-5.385, 3.57, -15.57], [-0.395, 1.833, -15.577], [-5.922, 6.193, -15.486], [-1.966, 9.686, -15.494], [-1.4, 7.086, -15.464], [-4.442, -1.614, -15.448], [-7.457, 1.874, -15.464], [-6.938, -0.714, -15.467], [-4.95, 1.046, -15.46], [-2.911, 2.758, -15.484], [-7.967, 4.491, -15.465], [-6.416, -3.361, -15.442], [-3.96, 7.968, -15.436], [-2.436, 0.134, -15.445], [-0.908, 4.478, -15.446], [-3.376, 5.344, -15.416], [-8.563, 3.026, -13.489], [-3.484, 1.299, -13.448], [-6.512, 4.825, -13.39], [-7.399, -2.158, -13.436], [-4.341, 6.489, -13.398], [-1.45, 3.076, -13.323], [-5.41, -0.41, -13.289], [-2.426, 8.21, -13.263], [-4.856, -3.138, -13.195], [-6.067, 2.327, -13.159], [-7.91, 0.45, -13.152], [-0.968, 0.535, -13.177], [-3.893, 3.887, -13.094], [-6.964, -4.716, -12.99], [-2.948, -1.263, -13.039], [-1.832, 5.578, -12.965], [-1.279, -1.012, -11.271], [-7.374, -6.23, -11.098], [-4.728, 2.636, -11.1], [-8.945, 0.249, -10.988], [-6.621, -0.877, -11.171], [-3.643, -2.798, -11.138], [-7.52, 2.422, -11.085], [-6.28, -3.361, -11.05], [-4.178, -0.02, -11.057], [-2.845, 4.59, -10.948], [-3.311, 6.963, -10.92], [-5.976, 3.378, -8.819], [-7.981, -6.848, -8.659], [-2.085, 3.552, -8.733], [-8.021, -0.028, -8.605], [-6.045, -3.52, -8.572], [-3.996, -0.055, -8.571], [-3.985, 6.896, -8.594], [-2.007, 1.22, -7.86], [-7.938, 4.585, -7.784], [-2.009, 8.153, -7.779], [-8.078, -2.351, -7.795], [-5.999, 1.143, -7.794], [-3.992, -2.372, -7.782], [-4.058, 4.604, -7.745], [-8.027, -2.317, -5.325], [-2.007, 8.11, -5.325], [-6.02, 1.158, -5.325], [-8.027, 4.634, -5.325], [-2.007, 1.158, -5.325], [-4.013, 4.634, -5.325], [-4.013, -2.317, -5.325], [-6.02, -1.158, -4.506], [-8.027, 2.317, -4.506], [-4.013, 2.317, -4.506], [-6.02, 5.793, -4.506], [-8.027, -4.634, -4.506], [-2.007, 5.793, -4.506], [-2.007, -1.158, -4.506], [-6.02, -1.158, -2.048], [-8.027, 2.317, -2.048], [-4.013, 2.317, -2.048], [-6.02, 5.793, -2.048], [-8.027, -4.634, -2.048], [-2.007, 5.793, -2.048], [-2.007, -1.158, -2.048], [-4.013, 0.0, -1.229], [-6.02, 3.476, -1.229], [-2.007, 3.476, -1.229], [-4.013, 6.951, -1.229], [-6.02, -3.476, -1.229], [-8.027, 0.0, -1.229], [-2.007, 10.427, -1.229], [-4.013, 0.0, 1.229], [-6.02, 3.476, 1.229], [-2.007, 3.476, 1.229], [-4.013, 6.951, 1.229], [-6.02, -3.476, 1.229], [-8.027, 0.0, 1.229], [0.0, 0.0, 1.229], [-2.007, 1.158, 2.048], [-4.013, 4.634, 2.048], [-8.027, -2.317, 2.048], [-2.007, 8.11, 2.048], [-4.013, -2.317, 2.048], [-6.02, 1.158, 2.048], [-8.027, 4.634, 2.048], [-2.007, 1.158, 4.506], [-4.013, 4.634, 4.506], [-8.027, -2.317, 4.506], [-2.007, 8.11, 4.506], [-4.013, -2.317, 4.506], [-6.02, 1.158, 4.506], [-8.027, 4.634, 4.506], [-8.027, -4.634, 5.325], [-2.007, 5.793, 5.325], [-6.02, -1.158, 5.325], [-8.027, 2.317, 5.325], [-2.007, -1.158, 5.325], [-4.013, 2.317, 5.325], [-6.02, 5.793, 5.325], [-6.003, 5.803, 7.766], [-4.027, 2.37, 7.822], [-6.016, -1.14, 7.783], [-1.951, 5.835, 7.802], [-8.016, 2.298, 7.766], [-2.006, -1.161, 7.781], [-6.076, 3.517, 8.665], [-1.939, 3.517, 8.624], [-3.994, 6.942, 8.61], [-3.991, 0.024, 8.608], [-7.979, -4.612, 7.793], [-7.984, 0.016, 8.7], [-5.962, -3.468, 8.715], [-2.038, 10.444, 8.646], [-3.864, 4.121, 11.114], [-4.182, 6.616, 11.052], [-7.716, 5.838, 11.082], [-6.154, -1.963, 11.149], [-6.371, 3.691, 11.087], [-8.464, 2.307, 11.072], [-5.933, 1.303, 11.145], [-7.883, -0.121, 11.13], [-3.724, -0.097, 11.097], [-9.272, -3.383, 11.057], [-0.687, 0.298, 11.096], [-6.23, -3.332, 13.198], [-4.278, -1.574, 12.938], [-5.799, 6.062, 12.817], [-3.166, 5.524, 13.131], [-9.786, 2.689, 13.135], [-8.237, -4.968, 12.733], [-2.221, 0.153, 12.975], [-8.638, -2.243, 13.075], [-4.639, 1.1, 13.218], [-7.209, 1.905, 13.226], [-9.241, 0.225, 13.276], [-2.604, 2.761, 13.361], [-7.863, 4.467, 13.405], [-3.851, 8.025, 13.363], [-5.198, 3.651, 13.382], [-6.618, -0.687, 13.498], [-4.261, 6.495, 15.359], [-7.754, 0.417, 15.46], [-3.698, 3.921, 15.396], [-4.713, -3.073, 15.331], [-2.729, -1.288, 15.368], [-6.759, -4.784, 15.411], [-1.167, 3.064, 15.35], [-2.225, 8.234, 15.421], [-6.24, 4.759, 15.397], [-7.203, -2.191, 15.448], [-8.271, 3.012, 15.44], [-3.164, 1.3, 15.415], [-5.176, -0.422, 15.462], [-0.706, 0.442, 15.366], [-1.711, 5.591, 15.507], [-5.733, 2.097, 15.564], [-8.745, 1.585, 17.729], [-4.73, 5.061, 17.698], [-7.723, -3.629, 17.71], [-3.703, -0.145, 17.727], [-3.226, 9.407, 17.628], [-7.243, 5.93, 17.632], [-2.211, 4.184, 17.635], [-6.22, 0.706, 17.683], [-9.244, 4.188, 17.658], [-5.229, 7.675, 17.606], [-8.235, -1.027, 17.666], [-4.212, 2.455, 17.648], [-1.7, 1.589, 17.64], [-5.709, -1.893, 17.655], [-2.725, 6.792, 17.632], [-6.736, 3.318, 17.661], [-6.722, -0.745, 19.825], [-2.728, 2.737, 19.829], [-7.739, 4.483, 19.825], [-3.722, 7.958, 19.789], [-9.25, 0.135, 19.888], [-5.231, 3.606, 19.894], [-8.231, -5.081, 19.883], [-4.198, -1.603, 19.886], [-7.231, 1.862, 19.905], [-3.229, 5.338, 19.873], [-6.225, -3.341, 19.886], [-2.207, 0.144, 19.899], [-9.739, 2.745, 19.887], [-5.723, 6.214, 19.854], [-8.744, -2.482, 19.872], [-4.712, 1.006, 19.896]]}}], "notes_on_the_results": {"notes": ["at hole barriers under 0.02 eV the Fermi level is inside r²SCAN's own valence band, whose holes may hold the barrier up", "in all of its cells the two crystals have mixed, so the interface isn't abrupt: the barrier there is that of the mixed layer found, and not of the contact's own crystal and face, and the interface energy includes the heat of that reaction, as far as this thin cell and short search let it go", "the search could add or remove atoms at the chemical potentials given, as if from a reservoir, and the interface energy includes what that gained; had the two crystals been their only source, with pure elements left over, the same cells would give 0.26 J/m², or less if those elements reacted in turn"]}, "run_times": ["structure search with the learned potential PET-MAD, 2 runs (202 to 203 atoms): 1,038 to 1,352 s each on 16 vCPUs (AMD EPYC).", "r²SCAN relaxation in our DFT code, 2 runs (202 to 203 atoms): 216 to 677 s each on 60 vCPUs (AMD EPYC, Intel Xeon).", "r²SCAN single point in our DFT code (203 atoms): 1,776 s on 60 vCPUs (Intel Xeon).", "r²SCAN single point in our DFT code (202 atoms): 288 s on 60 vCPUs (AMD EPYC)."]}